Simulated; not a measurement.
{"formula": "Sr4CdF10", "space_group": "I4/m", "property": "effective masses", "method": {"name": "r²SCAN without spin–orbit coupling or phonons, as the bare bands' conductivity masses, averaged over each edge's carriers at 300 K", "program": "The DFT code and BoltzTraP2 26.3.1", "known_error": "We have no test on bands as narrow as its holes', whose masses depend strongly on the functional, and whose real carriers often hop as small polarons, while in our tests the electrons' masses of 12 semiconductors were 8% off HSE06's."}, "notes": ["A carrier's mass is the harmonic mean over directions.", "The distance to the next band is the least at one k-point, among the states within 0.1 eV of the edge.", "Coordinates of k are in the reciprocal axes of the conventional cell.", "The remaining notes are on the crystal's structure and ground state.", "The gap of a halide in r²SCAN is typically 25 to 35% too narrow, by our tests."], "values": {"electron_mass_mₑ": 0.67, "electron_masses_by_direction_mₑ": {"in the ab plane": 0.69, "along c": 0.63}, "electron_density_of_states_mass_mₑ": 0.66, "effective_density_of_conduction_states_at_300_K_per_cm3": 1.3e+19, "conduction_bottom_at": "Γ", "distance_to_the_next_conduction_band_eV": 2.66, "hole_mass_mₑ": 8.0, "hole_masses_by_direction_mₑ": {"in the ab plane": 17, "along c": 3.9}, "hole_density_of_states_mass_mₑ": 17, "effective_density_of_valence_states_at_300_K_per_cm3": 1.7e+21, "valence_top_at": "zone-boundary point k = (1, 0, 0)", "distance_to_the_next_valence_band_eV": 0.0}, "structure": {"cell": {"a": 9.024, "c": 5.714}, "sites": [["Sr", "8h", 0.2024, 0.3993, 0], ["Cd", "2a", 0, 0, 0], ["F", "4d", 0, 0.5, 0.25], ["F", "16i", 0.0972, 0.1931, 0.2408]], "relaxed_in": "r²SCAN", "starting_structure": "a calculated one from the Alexandria database"}, "ground_state": {"method": "r²SCAN", "program": "dft", "energy_above_hull_meV_per_atom": 14, "magnetic_order": "none"}, "notes_on_the_results": {"notes": ["Two bands meet at the valence top, to within 5 meV."]}, "run_times": {"this_property": ["r²SCAN single point with band energies (15 atoms, 45 k-points, bands at 42 k-points): 13 s on 4 vCPUs (Intel Xeon).", "r²SCAN single point with band energies, 4 runs (15 atoms, 45 k-points): from 10 s (bands at 249 k-points) to 20 s (bands at 94 k-points) on 16 vCPUs (Intel Xeon), summing to 61 s.", "BoltzTraP2, band interpolation and Boltzmann transport (15 atoms, 13 bands, 345 irreducible k-points): 8 s on 4 vCPUs (Intel Xeon).", "Together these used 18 vCPU-minutes."]}}